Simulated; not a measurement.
{"material": "amorphous SiO₂/largely crystalline HfO₂ with an oxide layer of 50% B and 50% Ce", "family": "dipole layers between amorphous silica and largely crystalline hafnia", "design": {"dopant": "B", "codopant": "Ce", "share": 50}, "added_cations_1e14_per_cm2": {"B": 3.63, "Ce": 3.63}, "method": "Learned potentials made this structure. NEP89 quenched the two films, and PET-MAD relaxed them, and then, with every mass set to 25 u, melted the middle of the stack at 5000 K, held it at 3200 K for 4.5 ps, cooled it to 1400 K in 9 ps and then to 100 K, and relaxed it. r²SCAN at 500 eV (PAW, Γ point, dipole correction) then relaxed it for up to 12 steps, towards 0.12 eV/Å. Atoms tagged 0 stayed where the potentials put them, and those tagged 2 moved as one body. The undoped stacks' and crystalline oxides' values were calculated beforehand in the DFT code, with the same PAW files. A threshold shift is the vacuum step of a blank, which is the same stack with a layer of HfO₂, less this stack's.", "check_against_measurements": "This method missed its check: for six elements, differences between mean shifts were 0.32 V off, where 0.25 was allowed and predicting no change gives 0.44. That supports a large change's direction, and not its size. The other quantities are unchecked. No measured shift was compared for B. No measured shift was compared for Ce.", "limits": "There is no silicon channel, gate metal or fixed charge, and the layer was put at the interface by hand. The potentials have no explicit long-range electrostatics. PET-MAD's energies favour large dipoles more than r²SCAN's do, so it probably exaggerates differences between layers. The slab's free faces can set its gap. The melt's height is fixed by an assumed volume for each oxide, which the added thickness mostly repeats.", "note": "This is one small glass. Its step scatters from glass to glass by 0.6 to 1.2 V, depending on the layer, so only the mean of many is a prediction. A state's shares are as the DFT code divides it among the atoms, and another division would give other shares.", "zero_of_the_shifts": "The blank only adds HfO₂ to HfO₂, which should shift nothing, yet its vacuum step lies 0.26 ± 0.05 V from that of the stack with no layer, for an unknown cause. So the zero of these shifts is unsure by about that much, and those from the blank were mostly more negative than the measured ones.", "threshold_shift_of_all_cells_V": {"mean": -0.518, "standard_error": 0.064, "cells": 124, "mean_from_the_stack_with_no_layer": -0.257}, "r2SCAN": {"vacuum_step_hafnia_less_silica_eV": -1.036, "slab_gap_eV": 0.943, "highest_filled_state_shares": {"O": 0.95, "Si": 0.0, "Hf": 0.05, "Ce": 0.0, "B": 0.0}, "lowest_empty_state_shares": {"O": 0.04, "Si": 0.0, "Hf": 0.0, "Ce": 0.96, "B": 0.0}, "threshold_shift_V": -0.591, "largest_force_left_eV_per_angstrom": 0.106, "dopants": {"B": {"effective_coordination_number": 2.97, "oxygen_bond_angstrom": 1.372, "share_of_its_oxygens_on_Si": 0.18, "share_of_its_oxygens_on_Hf": 0.55}, "Ce": {"effective_coordination_number": 5.51, "oxygen_bond_angstrom": 2.286, "share_of_its_oxygens_on_Si": 0.14, "share_of_its_oxygens_on_Hf": 0.77}}, "Si_O_Si_bridges": 44, "oxygens_on_one_Si": 8, "O_O_bonds": 0}, "structure_from_the_learned_potentials": {"cell_angstrom": [10.5, 10.5, 29.0], "elements": "O O O Si O Si Si Si O O O O O O Si O Si Si O O O O O O Si O Si O O Si Si Si O Si O O O Si Si O O O O O O O O Si O O O Si O Si O O O O O O Si O Si O Si O Si O Si O Si O O O O O O O Hf O O O O O O Hf Hf Hf O Hf O Hf O O Hf O O O O O O O O O O Hf O O Hf O O O O Hf O Hf Hf O O O O Hf O Hf O O Hf O O O Hf Hf O O Hf Hf Hf Hf O Hf Hf O O Hf Ce O O Ce O O O Ce O O B B O O O O O Ce B O O B", "tags": "1010001111111110011110001100010101011111001110111010111000000010011100001121121121221222111112221212112112221122111122222121122111112122222122211111111111111111111111", "positions_angstrom": [[5.213, 7.237, 11.617], [4.009, 0.845, 5.804], [2.391, 1.54, 15.008], [4.506, 9.771, 5.918], [3.148, 3.468, 6.271], [2.521, 4.906, 6.867], [3.331, 4.825, 9.796], [9.346, 2.943, 9.268], [5.978, 9.815, 14.443], [9.983, 6.164, 10.552], [9.022, 2.651, 13.255], [10.269, 9.317, 12.797], [0.975, 3.702, 12.216], [8.378, 7.579, 12.294], [5.475, 2.521, 12.13], [4.399, 2.02, 8.164], [7.486, 9.611, 6.11], [4.669, 1.02, 9.5], [4.172, 3.06, 12.972], [3.284, 0.288, 9.99], [7.907, 10.175, 12.569], [7.993, 0.663, 5.969], [10.472, 0.589, 6.353], [8.596, 8.468, 5.696], [7.109, 0.315, 13.822], [7.328, 6.127, 10.384], [9.773, 7.464, 6.252], [3.448, 8.718, 5.207], [9.188, 4.302, 8.381], [2.698, 0.171, 11.507], [3.411, 1.947, 6.866], [8.588, 6.25, 11.394], [0.634, 7.739, 5.362], [1.427, 2.81, 10.951], [2.069, 1.305, 7.524], [2.201, 9.263, 12.116], [1.073, 6.992, 12.475], [8.921, 9.065, 11.954], [0.991, 6.689, 10.883], [8.476, 2.993, 10.611], [2.666, 6.396, 6.159], [0.243, 10.16, 8.749], [9.134, 8.992, 10.315], [2.837, 3.354, 10.288], [1.529, 1.3, 11.556], [9.349, 5.873, 6.179], [5.739, 10.254, 9.519], [1.148, 8.502, 13.094], [1.072, 8.025, 9.973], [8.902, 1.745, 8.247], [5.274, 2.033, 10.624], [9.834, 4.478, 6.892], [2.736, 4.357, 14.312], [8.247, 3.509, 12.141], [0.39, 2.798, 9.711], [1.863, 9.152, 7.048], [10.144, 7.732, 7.828], [6.03, 9.548, 5.337], [9.42, 3.087, 6.087], [0.948, 4.583, 7.041], [9.185, 1.55, 6.647], [3.348, 5.159, 8.225], [5.759, 6.499, 10.253], [7.209, 9.273, 7.673], [2.166, 7.961, 5.933], [6.63, 3.625, 12.234], [10.317, 8.677, 9.191], [8.7, 5.032, 12.423], [1.078, 0.036, 7.409], [4.611, 9.432, 7.516], [5.838, 8.989, 8.471], [5.655, 7.423, 8.859], [1.416, 8.388, 14.677], [0.319, 7.721, 20.21], [1.821, 4.3, 23.74], [8.39, 0.22, 19.147], [2.711, 8.029, 19.184], [4.26, 0.79, 23.79], [10.015, 9.446, 19.485], [0.902, 6.111, 17.755], [1.856, 2.553, 21.784], [6.917, 4.664, 15.399], [1.82, 0.8, 23.737], [7.073, 7.794, 23.741], [0.503, 0.711, 20.154], [5.698, 4.294, 22.267], [0.45, 4.296, 22.265], [8.366, 6.043, 23.365], [0.894, 4.277, 19.958], [3.026, 2.657, 16.679], [4.448, 7.392, 13.902], [1.703, 6.335, 19.622], [6.017, 6.017, 18.261], [4.263, 4.292, 23.791], [5.698, 0.792, 22.268], [9.511, 0.795, 23.793], [5.788, 7.794, 20.182], [1.858, 9.544, 21.783], [2.08, 1.148, 17.762], [9.514, 4.294, 23.79], [8.279, 8.076, 19.431], [1.327, 3.676, 16.771], [9.829, 2.547, 21.975], [4.223, 5.378, 12.698], [3.944, 4.473, 16.769], [8.364, 9.542, 23.366], [9.834, 9.548, 21.977], [4.581, 2.542, 21.977], [6.742, 9.547, 19.462], [3.801, 7.248, 16.652], [7.108, 6.045, 21.782], [9.832, 6.045, 21.971], [3.382, 2.899, 18.846], [9.934, 4.703, 17.505], [6.162, 4.253, 20.183], [7.42, 6.19, 19.651], [8.363, 2.544, 23.368], [4.583, 9.541, 21.975], [7.109, 9.539, 21.784], [7.073, 4.296, 23.738], [1.822, 7.793, 23.734], [4.217, 0.752, 14.421], [1.859, 6.041, 21.778], [6.908, 2.777, 15.891], [9.024, 3.108, 16.346], [4.583, 6.042, 21.974], [0.447, 0.798, 22.267], [5.672, 9.012, 17.819], [0.256, 5.152, 15.138], [3.687, 9.788, 15.633], [4.454, 7.492, 18.586], [1.45, 2.37, 19.422], [9.514, 7.793, 23.787], [3.619, 5.671, 19.331], [0.45, 7.794, 22.262], [5.701, 7.792, 22.268], [3.114, 6.042, 23.363], [3.113, 2.544, 23.366], [4.263, 7.792, 23.791], [4.846, 4.286, 18.575], [3.114, 9.541, 23.365], [7.106, 2.543, 21.785], [7.07, 0.793, 23.738], [5.219, 8.247, 15.539], [7.668, 2.412, 19.616], [6.047, 0.853, 20.112], [6.492, 2.915, 17.85], [2.176, 5.921, 15.832], [10.087, 2.472, 18.265], [7.712, 1.086, 15.085], [4.883, 5.148, 10.121], [0.414, 3.228, 14.251], [8.51, 5.83, 16.739], [10.401, 1.224, 16.088], [3.703, 4.31, 13.354], [7.394, 5.858, 15.936], [4.955, 2.108, 15.743], [0.23, 9.282, 17.72], [6.749, 7.032, 15.676], [3.88, 0.523, 12.508], [2.245, 5.798, 10.484], [1.501, 10.104, 16.305], [9.874, 2.122, 16.912], [8.7, 4.722, 19.185], [6.059, 1.424, 13.201], [4.624, 6.695, 12.763]]}, "structure_after_r2SCAN": {"cell_angstrom": [10.5, 10.5, 29.0], "elements": "O O O Si O Si Si Si O O O O O O Si O Si Si O O O O O O Si O Si O O Si Si Si O Si O O O Si Si O O O O O O O O Si O O O Si O Si O O O O O O Si O Si O Si O Si O Si O Si O O O O O O O Hf O O O O O O Hf Hf Hf O Hf O Hf O O Hf O O O O O O O O O O Hf O O Hf O O O O Hf O Hf Hf O O O O Hf O Hf O O Hf O O O Hf Hf O O Hf Hf Hf Hf O Hf Hf O O Hf Ce O O Ce O O O Ce O O B B O O O O O Ce B O O B", "tags": "1010001111111110011110001100010101011111001110111010111000000010011100001121121121221222111112221212112112221122111122222121122111112122222122211111111111111111111111", "positions_angstrom": [[5.262, 7.219, 11.586], [4.009, 0.845, 5.804], [2.553, 1.546, 14.832], [4.506, 9.771, 5.918], [3.148, 3.468, 6.271], [2.521, 4.906, 6.867], [3.389, 4.805, 9.782], [9.387, 2.934, 9.249], [6.084, 9.808, 14.23], [10.037, 6.183, 10.497], [8.952, 2.722, 13.312], [10.363, 9.299, 12.778], [0.94, 3.692, 12.105], [8.448, 7.591, 12.278], [5.584, 2.555, 12.03], [4.399, 2.02, 8.164], [7.486, 9.611, 6.11], [4.706, 1.018, 9.467], [4.266, 3.027, 12.878], [3.308, 0.296, 9.92], [8.046, 10.231, 12.452], [7.993, 0.663, 5.969], [10.472, 0.589, 6.353], [8.596, 8.468, 5.696], [7.245, 0.324, 13.714], [7.384, 6.148, 10.352], [9.773, 7.464, 6.252], [3.448, 8.718, 5.207], [9.188, 4.302, 8.381], [2.779, 0.171, 11.45], [3.411, 1.947, 6.866], [8.648, 6.28, 11.351], [0.634, 7.739, 5.362], [1.466, 2.785, 10.88], [2.069, 1.305, 7.524], [2.283, 9.262, 12.053], [1.144, 6.979, 12.413], [9.017, 9.058, 11.921], [1.054, 6.674, 10.822], [8.578, 2.969, 10.629], [2.666, 6.396, 6.159], [0.243, 10.16, 8.749], [9.207, 8.954, 10.296], [2.89, 3.335, 10.266], [1.608, 1.3, 11.542], [9.349, 5.873, 6.179], [5.762, 10.245, 9.52], [1.246, 8.482, 13.02], [1.156, 8.009, 9.912], [8.902, 1.745, 8.247], [5.36, 2.048, 10.544], [9.834, 4.478, 6.892], [2.799, 4.278, 14.212], [8.29, 3.564, 12.114], [0.45, 2.756, 9.624], [1.863, 9.152, 7.048], [10.144, 7.732, 7.828], [6.03, 9.548, 5.337], [9.42, 3.087, 6.087], [0.948, 4.583, 7.041], [9.185, 1.55, 6.647], [3.348, 5.159, 8.225], [5.806, 6.482, 10.224], [7.209, 9.273, 7.673], [2.166, 7.961, 5.933], [6.672, 3.724, 12.124], [10.372, 8.661, 9.17], [8.786, 5.067, 12.38], [1.078, 0.036, 7.409], [4.611, 9.432, 7.516], [5.838, 8.989, 8.471], [5.655, 7.423, 8.859], [1.587, 8.35, 14.584], [0.529, 7.735, 19.959], [2.073, 4.325, 23.487], [8.608, 0.264, 18.866], [2.948, 8.073, 19.074], [4.512, 0.816, 23.537], [10.224, 9.473, 19.279], [1.137, 6.173, 17.522], [2.108, 2.578, 21.531], [7.133, 4.714, 15.18], [2.072, 0.825, 23.484], [7.325, 7.819, 23.488], [0.724, 0.738, 19.906], [5.95, 4.319, 22.014], [0.701, 4.321, 22.012], [8.618, 6.068, 23.112], [1.12, 4.314, 19.724], [3.184, 2.777, 16.429], [4.45, 7.362, 13.856], [1.934, 6.361, 19.402], [6.234, 6.059, 18.01], [4.515, 4.318, 23.538], [5.949, 0.817, 22.015], [9.762, 0.821, 23.54], [6.029, 7.838, 19.933], [2.11, 9.569, 21.53], [2.277, 1.233, 17.545], [9.765, 4.32, 23.537], [8.496, 8.121, 19.191], [1.454, 3.738, 16.556], [10.081, 2.572, 21.722], [4.28, 5.352, 12.647], [4.126, 4.579, 16.524], [8.616, 9.568, 23.113], [10.086, 9.573, 21.724], [4.833, 2.568, 21.724], [6.975, 9.577, 19.195], [3.937, 7.315, 16.503], [7.36, 6.07, 21.528], [10.084, 6.07, 21.718], [3.589, 2.976, 18.566], [10.134, 4.796, 17.275], [6.392, 4.274, 19.918], [7.636, 6.229, 19.397], [8.615, 2.57, 23.115], [4.834, 9.567, 21.722], [7.361, 9.564, 21.531], [7.324, 4.322, 23.484], [2.074, 7.818, 23.481], [4.383, 0.789, 14.285], [2.11, 6.066, 21.525], [7.105, 2.818, 15.63], [9.193, 3.16, 16.174], [4.835, 6.067, 21.722], [0.698, 0.823, 22.014], [5.888, 9.02, 17.554], [0.376, 5.235, 14.996], [3.858, 9.836, 15.512], [4.649, 7.515, 18.411], [1.674, 2.41, 19.211], [9.766, 7.818, 23.534], [3.846, 5.696, 19.096], [0.701, 7.819, 22.009], [5.953, 7.817, 22.015], [3.365, 6.067, 23.11], [3.364, 2.569, 23.113], [4.514, 7.817, 23.538], [5.08, 4.334, 18.295], [3.366, 9.566, 23.112], [7.358, 2.568, 21.532], [7.321, 0.818, 23.484], [5.393, 8.287, 15.416], [7.887, 2.441, 19.369], [6.292, 0.892, 19.842], [6.723, 2.963, 17.597], [2.342, 6.063, 15.584], [10.282, 2.515, 18.08], [7.833, 1.003, 15.035], [4.948, 5.117, 10.081], [0.47, 3.272, 14.161], [8.685, 5.918, 16.539], [10.576, 1.301, 15.9], [3.778, 4.262, 13.269], [7.586, 5.92, 15.707], [5.12, 2.191, 15.559], [0.446, 9.285, 17.522], [6.928, 7.079, 15.412], [4.019, 0.499, 12.386], [2.315, 5.776, 10.484], [1.695, 10.182, 16.136], [10.048, 2.182, 16.745], [8.92, 4.768, 18.956], [6.234, 1.489, 13.105], [4.67, 6.674, 12.721]]}, "run_times": ["melt and quench of 2 cells with the learned potential PET-MAD, 64 runs (166 atoms): 3,548 to 6,232 s each on 4 vCPUs (AMD EPYC, Intel Xeon).", "r²SCAN relaxation, 127 runs (166 atoms): 503 to 9,206 s each on 16 vCPUs (AMD EPYC, Intel Xeon).", "HSE06 single point, 4 runs (166 atoms): 653 to 1,732 s each on 16 vCPUs (AMD EPYC, Intel Xeon)."]}